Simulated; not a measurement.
{"formula": "LaPd2Si", "space_group": "Pnma", "property": "relaxed structure and formation energy", "method": {"name": "r²SCAN", "program": "dft", "known_error": "On alloys and other crystals with few anions or none in our tests, it missed measured formation enthalpies by 0.05 eV per atom and volumes by 1.5% on average. Its competing phases and elements may have used any of our builds. Put on one zero, their energies agreed within 0.13 meV per atom in nine of ten, but about one magnetic run in fifty ended in another state."}, "notes": ["A learned potential took the relaxation's first steps, and DFT finished it. No distortion of lower symmetry was looked for, except any that an order of spins or orbitals brings, so the crystal may be unstable against one.", "The hull is built from a list of measured and predicted phases of these elements, in the same method. Most of those were relaxed by a learned potential and then loosely by DFT, which in a few left the potential's cell as it was.", "In our tests the cohesive energies of 22 transition metals missed by 0.4 eV per atom on average, and a compound carries its elements' errors in proportion.", "The states at the Fermi level are averaged over about 0.1 eV.", "The formation energy is relative to double hcp La, fcc Pd (ferromagnetic in r²SCAN, unlike the real metal; the moments lower that metal by about 10 meV per Pd atom) and diamond Si."], "values": {"formation_energy_eV_per_atom": -0.937, "energy_above_hull_meV_per_atom": 17, "cohesive_energy_eV_per_atom": 5.14, "band_gap_eV": 0.0, "states_at_fermi_level_per_eV_per_atom": 0.39, "unenhanced_sommerfeld_coefficient_mJ_per_K2_per_mol_of_atoms": 0.93, "density_g_per_cm3": 8.21, "volume_Å3_per_atom": 19.2, "magnetic_order": "none", "dimensions_of_bonding": 3, "is_polar": false, "nearest_neighbours_Å": {"Pd–Si": 2.53, "La–Pd": 2.99}, "neighbours": {"La": "10 Pd at 2.99 to 3.69 Å, 3 Si (1 at 3.15, 1 at 3.16 and 1 at 3.17 Å) and 2 La at 3.88 Å [2 more Si at 3.69 Å]", "Pd": "3 Si (1 at 2.53, 1 at 2.54 and 1 at 2.70 Å), 4 Pd (1 at 2.72, 1 at 2.93 and 2 at 3.23 Å) and 4 La at 2.99 to 3.40 Å", "Si": "6 Pd (2 at 2.53, 2 at 2.54 and 2 at 2.70 Å) and 3 La (1 at 3.15, 1 at 3.16 and 1 at 3.17 Å) [2 more La at 3.69 Å]"}, "lowest_mixture_of_other_formulas": [{"formula": "La3Pd4Si4", "space_group": "Immm", "share_of_atoms": 0.55, "formation_energy_eV_per_atom": -0.985, "structure_is_from": "the Materials Project"}, {"formula": "La2Pd6Si", "space_group": "R-3m", "share_of_atoms": 0.45, "formation_energy_eV_per_atom": -0.899, "structure_is_by_analogy": true}], "energy_above_that_mixture_meV_per_atom": 9}, "structure": {"cell": {"a": 7.7, "b": 6.854, "c": 5.82}, "sites": [["La", "4c", 0.0314, 0.25, 0.1513], ["Pd", "8d", 0.1709, 0.0517, 0.5918], ["Si", "4c", 0.3714, 0.25, 0.8466]], "relaxed_in": "r²SCAN", "before_relaxation": {"source": "a calculated one from the Alexandria database", "space_group": "Pnma", "cell": {"a": 7.709, "b": 6.933, "c": 5.804}, "sites": [["La", "4c", 0.031, 0.25, 0.1479], ["Pd", "8d", 0.1724, 0.0517, 0.5925], ["Si", "4c", 0.3735, 0.25, 0.8492]]}}, "notes_on_the_results": {"notes": ["The crystal lies 17 meV per atom above another structure of this formula, one from OQMD in space group Cmcm. That structure has a formation energy of −0.954 eV per atom and 20.0 Å³ per atom, and is listed with 8 atoms in its primitive cell. On its own mesh of k-points, that structure's gap is zero in r²SCAN.", "The relaxed crystal is itself among the listed phases, one built by analogy with a form of PrPd₂Si.", "No lower state came from starting with parallel spins."]}, "run_times": {"relaxation_and_ground_state": ["The learned potential PET-MAD, first guess at the structure, which DFT may not use (16 atoms): 12 s on 4 vCPUs (Intel Xeon).", "r²SCAN single point, 2 runs (16 atoms): 16 s (36 k-points, spin-polarised) and 30 s (120 k-points, light settings) on 4 vCPUs (Intel Xeon).", "r²SCAN single point, 3 runs (16 atoms): from 5 s to 18 s (both of those: 120 k-points, spin-polarised, light settings) on 16 vCPUs, summing to 32 s.", "r²SCAN relaxation (16 atoms, 120 k-points, 6 steps): 24 s on 16 vCPUs (Intel Xeon).", "r²SCAN single point with band energies (16 atoms, 160 k-points, bands at 148 k-points): 41 s on 16 vCPUs (Intel Xeon).", "Together these used 30 vCPU-minutes."]}}